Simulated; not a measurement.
{"material": "amorphous Sn₅₅In₄₅ oxide", "family": "amorphous oxide semiconductors", "design": {"base": "Sn", "second": "In", "second_percent": 45, "third": null, "third_percent": 0, "fourth": null, "fourth_percent": 0}, "nominal_atomic_percent": {"In": 16.22, "O": 63.96, "Sn": 19.82}, "method": "One cell of this glass, which learned potentials quenched from the melt and DFT then relaxed. One cell's values scatter about the glass's. Springs kept the hot anions from pairing. So fast a quench leaves more disorder than a real glass has, and the composition may really crystallise or unmix. VASP then calculated the cells in r²SCAN+rVV10 at one k-point, without spin. A cell counts as relaxed if no force is over 0.15 eV/Å. A learned potential proposes how the ions follow a strain or a field, and directions in which it slides are pinned. That can leave one cell's modulus a fifth too high. The moduli are Voigt's averages, an upper bound. Neighbours are counted within 1.32 times the cation's usual distance to its three nearest anions, and their means are over the cations. The mean bond length averages each kind of bond's median. The formation energy is from the elements' crystals and molecules, whose runs had their own cutoff and k-meshes, with no correction. The electrons' responses are plain r²SCAN's. ε∞ is from our DFT code, by perturbation theory on a 3×3×3 mesh, with the cells as VASP had relaxed them. The ions' part of κ is VASP's, with Born charges from a finite field at one k-point. The spectrum is VASP's, of independent electrons on a 3×3×3 mesh, with the empty bands raised by HSE06's shift. Tauc's line is fitted where α is 30,000 to 200,000 per cm, and no gap is given where it ends well below the cells' lowest transitions. The index is at 633 nm, from our DFT code's ε∞, with that spectrum's dispersion.", "check_against_measurements": {"summary": "Against measurements on dense films and bulk glasses of oxides and oxynitrides, this method's mean error, and its root-mean-square error in a change, were: density 1% low and 5% (45 cases); Young's modulus 18% low and 21% (29 cases); index 1% high and 3% (34 cases); dielectric constant κ 3% low and 37% (76 cases); Tauc gap 13% low and 23% (31 cases, and 1 with no value). Over amorphous materials of all sorts, they were 1% high and 2% for 50 bond lengths, and 1% high and 13% for 53 coordination numbers. No formation energy or thermal conductivity was compared. Those cases had ε∞ from VASP's finite field at one k-point, so the index and κ with our DFT code's ε∞ haven't been compared with measurements.", "properties": {"density": {"bar": "met", "least_change_taken_as_resolved": "12%"}, "Young's modulus": {"bar": "missed, with an error in a change of 21% (23% among films), against a bar of 11% and 64% for predicting no change", "least_change_taken_as_resolved": "26%"}, "refractive index": {"bar": "missed, with an error in a change of 4.1% among films, against a bar of 3.5% and 19% for predicting no change", "least_change_taken_as_resolved": "7%"}, "dielectric constant κ": {"bar": "missed, with an error in a change of 37% (45% among films), against a bar of 15% and 90% for predicting no change", "least_change_taken_as_resolved": "57%"}, "mean bond length": {"bar": "missed, with an error in a change of 2.7% among films, against a bar of 2% and 22% for predicting no change", "least_change_taken_as_resolved": "4%"}, "mean coordination number": {"bar": "missed, with an error in a change of 13% (15% among films), against a bar of 10% and 69% for predicting no change", "least_change_taken_as_resolved": "17%"}}}, "atoms_in_the_cell": {"In": 16, "O": 64, "Sn": 20}, "density_g_per_cm3": 6.688, "youngs_modulus_gpa": 124.859, "mean_coordination": 5.917, "mean_bond_length_angstrom": 2.116, "formation_energy_ev_per_atom": -1.768, "static_dielectric_constant": 15.065, "refractive_index": 2.149, "bulk_modulus_gpa": 114.264, "shear_modulus_gpa": 47.371, "electronic_dielectric_constant": 4.356, "hse06_gap_between_levels_at_gamma_ev": 2.152, "failures": [], "structure_from_the_learned_potential": {"cubic_cell_side_angstrom": 10.911, "positions_angstrom": {"In": [[1.252, 4.414, 2.891], [5.74, 3.103, 4.564], [1.852, 1.004, 1.045], [3.31, 0.287, 3.985], [2.337, 8.984, 9.573], [0.196, 9.981, 3.142], [7.809, 8.769, 9.106], [4.745, 6.107, 2.916], [0.429, 0.89, 8.18], [8.391, 4.756, 4.083], [0.466, 6.453, 10.783], [8.143, 2.931, 7.107], [3.02, 2.885, 6.608], [2.58, 8.028, 1.998], [9.025, 10.028, 5.817], [10.589, 7.624, 7.884]], "O": [[6.956, 1.841, 5.687], [1.959, 5.806, 1.331], [0.581, 7.554, 5.988], [1.16, 8.419, 0.411], [5.048, 1.746, 7.875], [2.397, 1.416, 7.88], [6.605, 2.991, 10.605], [8.517, 6.543, 5.241], [2.927, 10.678, 10.673], [3.615, 1.349, 2.098], [10.132, 4.906, 0.087], [8.768, 10.438, 9.914], [1.183, 7.545, 3.51], [7.15, 4.376, 8.308], [6.015, 7.537, 6.1], [8.386, 3.493, 2.383], [7.034, 4.46, 5.797], [4.053, 2.023, 5.053], [7.595, 0.653, 1.337], [9.598, 5.712, 7.509], [9.446, 3.319, 5.494], [6.92, 5.833, 0.802], [1.818, 4.645, 9.634], [10.364, 3.08, 8.149], [6.225, 9.817, 8.084], [0.095, 5.219, 4.545], [9.266, 2.212, 0.021], [1.459, 7.127, 8.939], [6.298, 4.812, 3.39], [2.973, 5.189, 4.012], [9.242, 6.283, 2.721], [10.103, 0.712, 6.521], [3.892, 7.747, 4.012], [1.801, 5.208, 6.763], [3.532, 9.958, 8.183], [0.424, 9.829, 8.998], [4.339, 7.307, 1.176], [9.729, 8.982, 4.244], [0.012, 2.663, 3.025], [2.18, 10.007, 2.471], [1.624, 3.172, 1.129], [3.904, 2.692, 10.062], [4.518, 5.235, 9.903], [1.275, 0.325, 4.574], [10.772, 0.195, 1.316], [1.126, 2.937, 5.79], [6.913, 8.353, 0.119], [4.556, 4.417, 1.568], [6.661, 7.03, 8.631], [9.492, 8.778, 1.586], [7.615, 1.284, 8.242], [9.453, 0.637, 3.752], [4.599, 10.007, 5.779], [4.192, 4.36, 7.509], [0.879, 1.62, 10.08], [6.031, 2.293, 2.639], [6.551, 7.633, 3.069], [4.111, 7.629, 9.232], [9.742, 7.763, 9.902], [5.111, 10.266, 3.115], [5.607, 0.437, 10.526], [8.864, 8.589, 7.294], [3.362, 7.225, 6.812], [7.09, 10.123, 5.299]], "Sn": [[2.966, 5.846, 8.325], [10.246, 7.104, 4.351], [7.981, 7.47, 1.666], [6.116, 0.39, 6.71], [3.082, 4.236, 0.278], [6.574, 3.909, 1.507], [9.28, 1.702, 2.021], [5.571, 6.907, 10.519], [7.446, 6.12, 6.939], [7.604, 1.155, 10.245], [5.444, 3.577, 8.972], [4.783, 8.544, 7.426], [10.866, 4.441, 6.551], [5.756, 8.835, 4.438], [5.482, 0.658, 1.649], [2.309, 6.753, 5.148], [3.841, 0.792, 9.234], [10.767, 1.743, 4.841], [10.843, 3.331, 10.158], [10.315, 9.548, 10.835]]}}, "structure_relaxed_by_dft": {"cubic_cell_side_angstrom": 10.914, "positions_angstrom": {"In": [[1.257, 4.407, 2.899], [5.739, 3.101, 4.559], [1.858, 1.007, 1.047], [3.31, 0.279, 3.984], [2.343, 8.978, 9.586], [0.191, 9.977, 3.136], [7.809, 8.768, 9.105], [4.747, 6.104, 2.924], [0.431, 0.881, 8.178], [8.395, 4.759, 4.077], [0.455, 6.464, 10.813], [8.149, 2.934, 7.11], [3.023, 2.883, 6.593], [2.59, 8.04, 2.006], [9.026, 10.03, 5.825], [10.603, 7.631, 7.89]], "O": [[6.952, 1.846, 5.688], [1.962, 5.808, 1.337], [0.588, 7.571, 5.991], [1.158, 8.432, 0.422], [5.045, 1.744, 7.872], [2.39, 1.433, 7.885], [6.601, 2.986, 10.607], [8.524, 6.545, 5.244], [2.929, 10.678, 10.679], [3.624, 1.348, 2.101], [10.137, 4.901, 0.097], [8.773, 10.441, 9.912], [1.185, 7.545, 3.51], [7.15, 4.375, 8.316], [6.012, 7.543, 6.102], [8.392, 3.489, 2.378], [7.021, 4.468, 5.801], [4.05, 2.02, 5.039], [7.605, 0.64, 1.336], [9.602, 5.716, 7.507], [9.447, 3.323, 5.486], [6.924, 5.837, 0.798], [1.814, 4.629, 9.634], [10.364, 3.087, 8.141], [6.219, 9.812, 8.088], [0.108, 5.231, 4.549], [9.265, 2.219, 0.012], [1.461, 7.117, 8.959], [6.307, 4.815, 3.389], [2.979, 5.18, 4.028], [9.255, 6.291, 2.712], [10.097, 0.721, 6.527], [3.888, 7.754, 4.019], [1.794, 5.216, 6.768], [3.505, 9.964, 8.173], [0.431, 9.825, 8.996], [4.344, 7.305, 1.177], [9.724, 8.986, 4.247], [0.008, 2.665, 3.024], [2.185, 10.014, 2.477], [1.64, 3.167, 1.149], [3.905, 2.69, 10.069], [4.52, 5.239, 9.906], [1.269, 0.322, 4.574], [10.773, 0.201, 1.315], [1.132, 2.943, 5.775], [6.911, 8.364, 0.123], [4.562, 4.417, 1.572], [6.667, 7.023, 8.635], [9.488, 8.794, 1.588], [7.618, 1.274, 8.233], [9.446, 0.634, 3.755], [4.592, 10.018, 5.78], [4.185, 4.358, 7.514], [0.873, 1.615, 10.084], [6.04, 2.289, 2.639], [6.566, 7.64, 3.078], [4.118, 7.643, 9.236], [9.739, 7.763, 9.911], [5.116, 10.25, 3.101], [5.606, 0.431, 10.523], [8.868, 8.586, 7.297], [3.36, 7.217, 6.814], [7.093, 10.125, 5.301]], "Sn": [[2.963, 5.838, 8.331], [10.251, 7.113, 4.353], [7.982, 7.479, 1.666], [6.128, 0.391, 6.721], [3.086, 4.233, 0.281], [6.58, 3.909, 1.503], [9.284, 1.698, 2.015], [5.575, 6.913, 10.518], [7.45, 6.129, 6.938], [7.604, 1.151, 10.241], [5.443, 3.577, 8.97], [4.767, 8.554, 7.42], [10.867, 4.441, 6.545], [5.758, 8.841, 4.443], [5.491, 0.654, 1.647], [2.306, 6.747, 5.152], [3.831, 0.794, 9.23], [10.766, 1.742, 4.841], [10.843, 3.335, 10.144], [10.322, 9.559, 10.835]]}}, "run_times": ["melt and quench on the learned potential PET-MAD-S 1.6, 5 runs (97 to 100 atoms): 2,362 to 6,273 s each on 16 vCPUs (AMD EPYC, Intel Xeon).", "r²SCAN response to a field in our DFT code, 4 runs (97 to 100 atoms): 27 to 35 s each on one H100."]}